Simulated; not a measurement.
{"series": "Permittivity and gap: rock-salt MgO with 1 Be for Mg in 16 formula units, as a (hkl) film clamped to the lattice of VN", "what_changes": "the film's plane", "about": "These values are gathered from the members' own records, and the series may have further members that aren't given here. A pair of members is compared in the methods that have both. The methods disagree on it if two put it in opposite orders, each by more than any stated margin, and it's otherwise too close to tell if one is within that margin. Signs are counted likewise. A percentage is null where the mean size is within the margin. Agreement between methods doesn't show that they're right.", "quantities": [{"quantity": "1000 over the static permittivity normal to the film", "methods_and_checks": ["DFT in VASP at 0 K, in small ordered cells, from structures that the learned potential PET-MAD proposed. Each functional has its own relaxations. Of the checks against measurements that bear on such cells, r²SCAN+rVV10 passed 2 and missed 2, as the members' records say. It missed the check of changes with doping and alloying. A doped cell is one arrangement in one shape of cell, either of which can decide the sign of a change. Measured films of about Mg₁₃Be₃O₁₆ have a permittivity of 18 (Lee and others), nearly twice MgO's, which this method misses: r²SCAN+rVV10 gives about 9.6, against MgO's 9.5."], "members": [{"member": "(001)", "note": "By formal charges, its ions' shifts give a polarisation in µC/cm² of 10.1 in r²SCAN+rVV10, 9.1 in PBEsol and 8.6 in the LDA.", "r²SCAN+rVV10": 85.3, "PBEsol": 68.8, "LDA": 78.8}, {"member": "(111)", "note": "By formal charges, its ions' shifts give a polarisation in µC/cm² of 10.5 in r²SCAN+rVV10, 9.6 in PBEsol and 9.3 in the LDA.", "r²SCAN+rVV10": 101.1, "PBEsol": 95.1, "LDA": 97.8}], "agreement": {"margin": 0.8, "all methods": {"on_each_member's_sign": {"agree": 2, "disagree": 0}, "on_each_pair's_order": {"agree": 1, "disagree": 0}}, "PBEsol against r²SCAN+rVV10": {"on_each_member's_sign": {"agree": 2, "disagree": 0}, "on_each_pair's_order": {"agree": 1, "disagree": 0}, "mean_difference": -11.2, "mean_absolute_difference_as_percent_of_the_mean_size": 12.1, "mean_absolute_difference_in_changes_between_members_as_percent_of_their_mean_size": 66.5}, "LDA against r²SCAN+rVV10": {"on_each_member's_sign": {"agree": 2, "disagree": 0}, "on_each_pair's_order": {"agree": 1, "disagree": 0}, "mean_difference": -4.9, "mean_absolute_difference_as_percent_of_the_mean_size": 5.3, "mean_absolute_difference_in_changes_between_members_as_percent_of_their_mean_size": 20.3}}}, {"quantity": "1000 over the mean static permittivity", "methods_and_checks": ["DFT in VASP at 0 K, in small ordered cells, from structures that the learned potential PET-MAD proposed. Each functional has its own relaxations. Of the checks against measurements that bear on such cells, r²SCAN+rVV10 passed 2 and missed 2, as the members' records say. It missed the check of changes with doping and alloying. A doped cell is one arrangement in one shape of cell, either of which can decide the sign of a change. Measured films of about Mg₁₃Be₃O₁₆ have a permittivity of 18 (Lee and others), nearly twice MgO's, which this method misses: r²SCAN+rVV10 gives about 9.6, against MgO's 9.5."], "members": [{"member": "(001)", "note": "By formal charges, its ions' shifts give a polarisation in µC/cm² of 10.1 in r²SCAN+rVV10, 9.1 in PBEsol and 8.6 in the LDA.", "r²SCAN+rVV10": 100.5, "PBEsol": 82.8, "LDA": 88.8}, {"member": "(111)", "note": "By formal charges, its ions' shifts give a polarisation in µC/cm² of 10.5 in r²SCAN+rVV10, 9.6 in PBEsol and 9.3 in the LDA.", "r²SCAN+rVV10": 107.3, "PBEsol": 102.8, "LDA": 105.8}], "agreement": {"margin": 0.8, "all methods": {"on_each_member's_sign": {"agree": 2, "disagree": 0}, "on_each_pair's_order": {"agree": 1, "disagree": 0}}, "PBEsol against r²SCAN+rVV10": {"on_each_member's_sign": {"agree": 2, "disagree": 0}, "on_each_pair's_order": {"agree": 1, "disagree": 0}, "mean_difference": -11.1, "mean_absolute_difference_as_percent_of_the_mean_size": 10.7, "mean_absolute_difference_in_changes_between_members_as_percent_of_their_mean_size": 194.1}, "LDA against r²SCAN+rVV10": {"on_each_member's_sign": {"agree": 2, "disagree": 0}, "on_each_pair's_order": {"agree": 1, "disagree": 0}, "mean_difference": -6.6, "mean_absolute_difference_as_percent_of_the_mean_size": 6.4, "mean_absolute_difference_in_changes_between_members_as_percent_of_their_mean_size": 150.0}}}, {"quantity": "the permittivity between fields of ±1 MV/cm normal to the film", "methods_and_checks": ["DFT in VASP at 0 K, in small ordered cells, from structures that the learned potential PET-MAD proposed. Each functional has its own relaxations. For such cells it has no check against measurements. A doped cell is one arrangement in one shape of cell, either of which can decide the sign of a change."], "members": [{"member": "(001)", "r²SCAN+rVV10": 11.7, "PBEsol": 14.5, "LDA": 12.7}, {"member": "(111)", "r²SCAN+rVV10": 9.91, "PBEsol": 10.5, "LDA": 10.2}], "agreement": {"margin": 0.4, "all methods": {"on_each_member's_sign": {"agree": 2, "disagree": 0}, "on_each_pair's_order": {"agree": 1, "disagree": 0}}, "PBEsol against r²SCAN+rVV10": {"on_each_member's_sign": {"agree": 2, "disagree": 0}, "on_each_pair's_order": {"agree": 1, "disagree": 0}, "mean_difference": 1.7, "mean_absolute_difference_as_percent_of_the_mean_size": 15.7, "mean_absolute_difference_in_changes_between_members_as_percent_of_their_mean_size": 123.5}, "LDA against r²SCAN+rVV10": {"on_each_member's_sign": {"agree": 2, "disagree": 0}, "on_each_pair's_order": {"agree": 1, "disagree": 0}, "mean_difference": 0.645, "mean_absolute_difference_as_percent_of_the_mean_size": 6.0, "mean_absolute_difference_in_changes_between_members_as_percent_of_their_mean_size": 39.7}}}, {"quantity": "the gap, in eV", "methods_and_checks": ["DFT in VASP at 0 K, in small ordered cells, from structures that the learned potential PET-MAD proposed. Each functional has its own relaxations, but for the hybrids and any G₀W₀, which are on the r²SCAN+rVV10 structures. Of the checks against measurements that bear on such cells, HSE06 passed 1 and missed none, as the members' records say. A doped cell is one arrangement in one shape of cell, either of which can decide the sign of a change."], "members": [{"member": "(001)", "r²SCAN+rVV10": 5.85, "PBEsol": 4.89, "LDA": 5.26, "HSE06": 6.78, "dielectric-dependent hybrid": 8.22}, {"member": "(111)", "r²SCAN+rVV10": 5.8, "PBEsol": 4.84, "LDA": 5.21, "HSE06": 6.74, "dielectric-dependent hybrid": 8.18}], "agreement": {"margin": 0.02, "all methods": {"on_each_member's_sign": {"agree": 2, "disagree": 0}, "on_each_pair's_order": {"agree": 1, "disagree": 0}}, "PBEsol against r²SCAN+rVV10": {"on_each_member's_sign": {"agree": 2, "disagree": 0}, "on_each_pair's_order": {"agree": 1, "disagree": 0}, "mean_difference": -0.96, "mean_absolute_difference_as_percent_of_the_mean_size": 16.5, "mean_absolute_difference_in_changes_between_members_as_percent_of_their_mean_size": 0.0}, "LDA against r²SCAN+rVV10": {"on_each_member's_sign": {"agree": 2, "disagree": 0}, "on_each_pair's_order": {"agree": 1, "disagree": 0}, "mean_difference": -0.59, "mean_absolute_difference_as_percent_of_the_mean_size": 10.1, "mean_absolute_difference_in_changes_between_members_as_percent_of_their_mean_size": 0.0}, "HSE06 against r²SCAN+rVV10": {"on_each_member's_sign": {"agree": 2, "disagree": 0}, "on_each_pair's_order": {"agree": 1, "disagree": 0}, "mean_difference": 0.935, "mean_absolute_difference_as_percent_of_the_mean_size": 16.1, "mean_absolute_difference_in_changes_between_members_as_percent_of_their_mean_size": 20.0}, "dielectric-dependent hybrid against r²SCAN+rVV10": {"on_each_member's_sign": {"agree": 2, "disagree": 0}, "on_each_pair's_order": {"agree": 1, "disagree": 0}, "mean_difference": 2.38, "mean_absolute_difference_as_percent_of_the_mean_size": 40.8, "mean_absolute_difference_in_changes_between_members_as_percent_of_their_mean_size": 20.0}}}]}